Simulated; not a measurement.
{"formula": "YNiGa4", "space_group": "Cmcm", "property": "electron–phonon coupling and superconductivity", "method": {"name": "Harmonic phonons and their coupling to the electrons by linear response in r²SCAN, without spin–orbit coupling, and then the isotropic Eliashberg equations, with an assumed μ* of 0.13, the conventional value (arXiv:cond-mat/9604124), which we take at the phonons' root mean square energy", "program": "dft", "known_error": "In our tests on 39 superconductors it gave 0.3 to 5.5 times the measured transition temperature, and typically 1.3 times, on 20 its λ was typically 1.5 times the value inferred from experiment, and a few metals that hardly superconduct, or don't, got transitions of up to 12 K."}, "notes": ["The mesh of phonons stands for a supercell 12 Å wide. The electrons' smearing of 0.4 eV, with which the phonons were calculated, can hide a weak charge-density wave. For the sums over the Fermi surface, the phonons and their coupling were interpolated onto a much denser mesh.", "Our own script gets the gap at 0 K, which is Δ and not 2Δ, from the isotropic transition by Mitrović's fit, the coherence length from that gap, and the penetration depth from λ and the plasma energy, as means over directions for a crystal without defects."], "caution": "Some of these results are doubtful; see the notes after them.", "structure": {"cell": {"a": 4.06, "b": 15.184, "c": 6.543}, "sites": [["Y", "4c", 0, 0.3815, 0.25], ["Ni", "4c", 0, 0.7242, 0.25], ["Ga", "4a", 0, 0, 0], ["Ga", "4c", 0, 0.5717, 0.25], ["Ga", "8f", 0, 0.1865, 0.0524]], "relaxed_in": "r²SCAN", "starting_structure": "a calculated one from the Materials Project"}, "values": {"electron_phonon_coupling_lambda": 0.45, "lambda_by_the_element_that_moves": {"Y": 0.09, "Ni": 0.05, "Ga": 0.32}, "three_lowest_branches_share_of_lambda_percent": 19, "most_strongly_coupled_share_of_the_zone_that_gives_half_of_lambda_percent": 46, "superconducting_temperature_K": 0.57, "superconducting_temperature_at_other_mu_star_K": {"0.10": 1.1, "0.16": 0.25}, "superconducting_temperature_anisotropic_K": 0.66, "superconducting_temperature_by_mcmillans_formula_K": 0.66, "superconducting_temperature_by_allen_and_dynes_formula_K": 0.67, "superconducting_gap_meV": 0.087, "london_penetration_depth_nm": 49, "coherence_length_nm": 1100, "sommerfeld_coefficient_with_phonon_enhancement_mJ_per_K2_per_mol_of_formula_units": 6.4, "states_of_both_spins_at_fermi_level_per_eV_per_atom": 0.31, "plasma_energy_eV": 4.8, "root_mean_square_fermi_speed_1e6_m_per_s": 0.69, "coupling_weighted_logarithmic_mean_phonon_energy_meV": 14, "coupling_weighted_root_mean_square_phonon_energy_meV": 16, "lambda_times_mean_square_phonon_energy_meV2": 120, "phonon_energy_below_which_half_of_lambda_lies_meV": 13, "highest_phonon_energy_meV": 35}, "ground_state": {"method": "r²SCAN", "program": "dft", "energy_above_hull_meV_per_atom": 8, "magnetic_order": "none"}, "notes_on_the_results": {"notes": ["The anisotropic transition temperature is from equations that let the gap vary over the Fermi surface, and follow the density of states away from the Fermi level. At a quarter of that temperature, the middle 90% of the states at the Fermi level have gaps of 0.071 to 0.118 meV, a spread of 48% of their mean. With a transition under 1 K, that spread is unsure, and isn't among the values.", "With an eighth of the points on the mesh for the Fermi surface, λ comes out within 1%, and the transition within 0.1 K. The density of states on the mesh for the Fermi surface is 4% above the converged one, so λ is probably about as much too high. The figure that is given for the states at the Fermi level is the converged one, and not the mesh's. The phonons' own mesh wasn't refined. At q = (0, 0, 0.5), q = (0, 1, 0), q = (0.5, 0.5, 0) and q = (0.5, 0.5, 0.5) in the reciprocal axes of the cell that is given, where a distortion would double the primitive cell, the phonons are merely interpolated, so an instability there could be missed."]}, "run_times": {"this_property": ["r²SCAN single point, 2 runs (12 atoms): 11 s (48 k-points) and 19 s (480 k-points) on 4 vCPUs.", "r²SCAN relaxation (12 atoms, 200 k-points, 3 steps): 13 s on 4 vCPUs (AMD EPYC 9R45).", "r²SCAN DFPT electron–phonon coupling with its ground state, Boltzmann resistivity and Eliashberg equations (12 atoms, 162 k-points, 6-point q-mesh, 3,072-point fine k- and q-mesh): 71 min on 60 vCPUs (Intel Xeon).", "Together these used 71 vCPU-hours."]}}